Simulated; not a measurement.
{"formula": "AgC4PN4F2", "space_group": "Pbcm", "property": "band gap", "method": {"name": "HSE06, without phonons or spin–orbit coupling, but for the values that name the coupling", "program": "dft"}, "notes": ["Coordinates of k are in the reciprocal axes of the conventional cell."], "structure": {"cell": {"a": 5.868, "b": 18.685, "c": 7.889}, "sites": [["Ag", "4d", 0.1156, 0.1462, 0.25], ["C", "4d", 0.3267, 0.9782, 0.25], ["C", "4d", 0.4271, 0.2962, 0.25], ["C", "8e", 0.2452, 0.6396, 0.5862], ["P", "4d", 0.4532, 0.8876, 0.25], ["N", "4d", 0.2466, 0.0344, 0.25], ["N", "4d", 0.351, 0.2393, 0.25], ["N", "8e", 0.1197, 0.6546, 0.0205], ["F", "8e", 0.3717, 0.0891, 0.6042]], "relaxed_in": "r²SCAN", "starting_structure": "a calculated one from the Materials Cloud three-dimensional crystals database, as copied in the data set Massive Atomic Diversity"}, "values": {"band_gap_eV": 5.39, "gap_type": "indirect, but nearly direct", "valence_top_at": "zone-boundary point k = (0.5, 0, 0)", "conduction_bottom_at": "Γ", "least_direct_gap_eV": 5.4, "least_direct_gap_at": "zone-boundary point k = (0.5, 0, 0)", "band_gap_with_spin_orbit_eV": 5.31}, "ground_state": {"method": "r²SCAN", "program": "dft", "energy_above_hull_meV_per_atom": 572, "band_gap_eV": 4.06, "magnetic_order": "none"}, "notes_on_the_results": {"notes": ["The gap with spin–orbit coupling is HSE06's, less the 0.08 eV that the coupling takes from the gap in r²SCAN on this structure."], "on_the_method": {"known_error": "In our tests on ten ionic halides to which it gave 4 to 6 eV, HSE06 was 1.1 to 2.6 eV narrower than the measured band gap."}}, "run_times": {"this_property": ["HSE06 single point with band energies (48 atoms, 8 k-points, bands at 5 k-points): 40 s on 32 vCPUs (Intel Xeon).", "r²SCAN+SOC single point with band energies (48 atoms, 12 k-points, with a search for the band edges over many further k-points): 62 s on 16 vCPUs (Intel Xeon).", "Together these used 38 vCPU-minutes.", "Of these, the runs added for a study of the band edges with spin–orbit coupling (methods run: r²SCAN+SOC) used 17 vCPU-minutes.", "A calculation may also rest on runs that weren't added for it."]}}